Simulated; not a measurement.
{"formula": "HfMo2O8", "space_group": "C2/c", "property": "point defect", "of": {"defect": "Mo vacancy"}, "method": {"name": "r²SCAN supercell at one k-point, searched from several starting structures in PBEsol, corrected for its size, and set against HSE06's band edges", "program": "VASP 6.6.1, with our DFT code for the band edges and the permittivity, and pydefect 0.10.1 for the correction", "known_error": "This sort of defect wasn't checked systematically, but donors' levels deeper than 0.1 eV were 0.4 eV from measured ones on average, and anion vacancies' 0.6 eV; formation energies were 0.5 eV off for Schottky and Frenkel pairs, nearly all in halides, and a like calculation of neutral oxygen vacancies was 0.8 eV off."}, "notes": ["Charges from +4 to −6 were calculated, in a supercell of 88 atoms whose images lie 10.8 Å apart. There, at one mean-value k-point, away from Γ, VASP relaxed 98 defect structures with PBEsol, and then, with r²SCAN, the best at each charge that the defect held. A relaxation stops, often at its first step in the second functional, once it is predicted to gain under 4 meV more in the first or 8 meV in the second, and that gain is counted. One that runs out of steps may have up to 50 meV left. The size correction (after Kumagai and Oba) uses a static permittivity of 10.8 to 15.3 by axis.", "Each charge's spin was chosen at a k-point that splits degenerate levels, and in PBEsol unless another came close there, so a higher one may be the true one. Only the nearest neighbours are listed, so longer bonds may be left out.", "The remaining notes are on the crystal's structure and ground state.", "In a wide-gap oxide of Ti, V, Nb, Ta, Mo or W, the gap in r²SCAN is typically 0 to 15% below the measured edge of absorption, by our tests."], "caution": "Some of these results are doubtful; see the notes after them.", "values": {"stable_charges": null, "transition_levels": null, "formation_energy_with_fermi_level_at_valence_band_top_eV": null, "formation_energy_with_fermi_level_in_mid_gap_eV": null}, "structure": {"cell": {"a": 11.453, "b": 7.882, "c": 7.444, "beta": 122.28}, "sites": [["Hf", "4e", 0, 0.0192, 0.25], ["Mo", "8f", 0.2179, 0.278, 0.7577], ["O", "8f", 0.0931, 0.1127, 0.58], ["O", "8f", 0.1333, 0.4629, 0.6639], ["O", "8f", 0.1451, 0.2034, 0.2873], ["O", "8f", 0.1534, 0.1644, 0.9381]], "relaxed_in": "r²SCAN", "starting_structure": "a calculated one from the Materials Project"}, "ground_state": {"method": "r²SCAN", "program": "our DFT code", "energy_above_hull_meV_per_atom": 0, "magnetic_order": "none"}, "notes_on_the_results": {"notes": ["The band edges are HSE06's, by our DFT code, 4.4 eV apart. Aligned by the mean electrostatic potential, HSE06's valence-band top lies 0.68 eV below r²SCAN's, and its conduction-band bottom 0.38 eV above r²SCAN's, whose gap is 3.31 eV with the supercell's settings. These values leave out spin–orbit coupling, which hardly changes the ground state's gap. Unless it is said below, a deep level stays put while those edges move, so its depth changes by that edge's shift.", "The defect's levels aren't settled, since at a charge of −6 a run didn't finish or didn't settle.", "The study goes on without counting those runs of the defect, so none of the numbers below is settled. That leaves no calculated state at a charge of −6, though one there may be stable. It may lie far lower, so any formation energy below may be far too high, and any charge beyond those that were calculated is a guess. As the Fermi level rises through the gap, the defect's charge goes from +3 to +1, then −2, then −3, then −4. (+3/+1) lies 0.75 eV above the valence-band top and 3.62 eV below the conduction-band bottom. It takes more than one electron at once (negative U), and there the charge +2 lies 0.22 eV higher. (+1/−2) lies 2.39 eV above the valence-band top and 1.98 eV below the conduction-band bottom. It takes more than one electron at once (negative U), and there the charge 0 lies 0.18 eV higher and −1 lies 0.03 eV higher. (−2/−3) lies 3.41 eV above the valence-band top and 0.97 eV below the conduction-band bottom. (−3/−4) lies 4.07 eV above the valence-band top and 0.31 eV below the conduction-band bottom.", "At a charge of −4, one O atom nearby moves 1.1 Å, and then has 1 O at 1.43 Å, while one other O atom moves 0.9 Å. At a charge of −3, with one unpaired electron and 94% of the atoms' spin on two O, its 4 nearest O (at first 1.68 to 1.99 Å away) move by up to 0.3 Å outwards and 0.1 Å inwards, and two O have formed a bond of 1.33 Å. At a charge of −2, with two unpaired electrons and 90% of the atoms' spin on two O, one O atom nearby moves 1.2 Å towards the site, and then has 1 O at 1.24 Å. At a charge of +1, with one unpaired electron and 85% of the atoms' spin on three O, one O atom nearby moves 1.4 Å, and then has 1 O at 1.22 Å, while 3 other O atoms move 0.7 to 1.1 Å, and 4 atoms have between them formed 2 O–O bonds of 1.22 to 1.32 Å. At a charge of +3, with one unpaired electron and 86% of the atoms' spin on two O, one O atom nearby moves 2.3 Å, into the empty site, and then has 1 O at 1.22 Å, while one other O atom moves 1.6 Å towards the site, and 6 atoms have between them formed 3 O–O bonds of 1.22 to 1.49 Å.", "Formation energy, not settled: 6.77 eV with the Fermi level in mid-gap (3.08 eV at the valence-band top and 1.74 eV at the conduction-band bottom), under the conditions of growth that favour the defect most, with a chemical potential, counted from the element at 0 K, of −5.01 eV for Mo, in equilibrium with O₂ gas at 1000 K and 1 bar and solid HfO₂ from the Materials Project. Under the conditions that favour it least, it costs 1.27 eV more.", "At a charge of −2 the defect can capture a hole from the valence-band top, which frees 2.37 eV. Its luminescence isn't settled, since its levels aren't, so these numbers are only for information. The atoms then move, by 6.7 amu^½ Å in mass-weighted distance, and give 0.98 eV to phonons, so the emission peaks at 1.38 eV. Of that relaxation, 0.20 eV is the correction for the cell's size, mostly for the ions' polarisation beyond it. The motion and its forces are only those within the cell. By the forces that set off that motion, the phonons' mean energy is 48 meV, and so the Huang–Rhys factor is 21. That makes the band 0.51 eV wide at half its height in the cold, and 0.60 eV at 300 K. The two states' parabolas cross 0.49 eV up, which is the classical barrier to capture without light. Any error in HSE06's gap passes into these energies. This capture is at the level (−1/−2), 2.37 eV above the valence-band top and 2.01 eV below the conduction-band bottom. That isn't among the levels above, since the state at a charge of −1 misses being stable by 0.03 eV where it comes nearest. In that state, with one unpaired electron and 82% of the atoms' spin on two O, one O atom nearby moves 1.9 Å, into the empty site, and then has 2 O at 1.30 to 1.44 Å.", "At a charge of −6 at least one starting structure didn't settle, or rearranged the whole cell, and is left out. At a charge of −4 or above, the vacancy's holes can bond the anions around it in many ways. So further starting structures brought those anions together, or moved one towards the empty site. The most promising new structures, if any, were also relaxed in r²SCAN, and count where it finds them clearly lower. A still lower one isn't ruled out.", "Another form of this crystal is 3 meV per atom lower, so this one may be unstable to a distortion that this supercell can't hold."]}, "run_times": {"this_property": ["Our DFT code, r²SCAN single point (22 atoms, 36 k-points): 14 s on 4 vCPUs (AMD EPYC).", "Our DFT code, HSE06 single point with band energies (22 atoms, 3×3×3 k-mesh, bands at 3 k-points): 88 s on 16 vCPUs (AMD EPYC).", "Our DFT code, r²SCAN single point with band energies (22 atoms, 75 k-points, bands at 4 k-points): 17 s on 4 vCPUs (AMD EPYC).", "Our DFT code, r²SCAN DFPT Γ-point phonons, permittivity and Born charges with their ground state (22 atoms, 36 k-points, further k-points of its own for the field's response): 57 s on 16 vCPUs (AMD EPYC).", "pydefect, finite-size charge corrections, 100 runs: 2 to 5 s each on 4 vCPUs, summing to 4.4 min.", "Its runs, timed or not, include those on the perfect crystal, and any on an element, but not those behind its hull of competing phases."]}}